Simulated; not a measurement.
{"formula": "Ba2Mn3(SeO3)6", "space_group": "P2_1/c", "property": "band gap and magnetic moments under pressure", "method": {"name": "r²SCAN+U (U = 1.7 eV on Mn), from cells of slightly less and more volume with the shape and atoms relaxed, at 0 K", "program": "dft", "known_error": "In our tests of r²SCAN on nine mostly stiff crystals without moments, the gap's dE/d ln V was on average 1.0 eV from the measured one and its dE/dP 7 meV per GPa, though a soft crystal's error per GPa can be many times that, and those tests say nothing of a magnet's slopes."}, "notes": ["The remaining notes are on the crystal's structure and ground state.", "In our tests on oxides of divalent Mn or Ni, the gap in r²SCAN with a U was mostly too narrow, by up to 1.8 eV.", "r²SCAN+U can choose the wrong magnetic order, or give one to a crystal that really has none."], "structure": {"cell": {"a": 5.49, "b": 9.097, "c": 17.79, "beta": 94.57}, "sites": [["Ba", "4e", 0.0195, 0.1648, 0.7965], ["Mn", "2a", 0, 0, 0], ["Mn", "4e", 0.4849, 0.5002, 0.8355], ["Se", "4e", 0.0089, 0.1405, 0.568], ["Se", "4e", 0.4963, 0.1481, 0.187], ["Se", "4e", 0.4999, 0.7042, 0.5466], ["O", "4e", 0.0908, 0.1823, 0.0793], ["O", "4e", 0.1382, 0.6078, 0.8533], ["O", "4e", 0.2378, 0.6375, 0.5769], ["O", "4e", 0.261, 0.5997, 0.2533], ["O", "4e", 0.2837, 0.0675, 0.2398], ["O", "4e", 0.2816, 0.0435, 0.5825], ["O", "4e", 0.2958, 0.0681, 0.9322], ["O", "4e", 0.3956, 0.1821, 0.3788], ["O", "4e", 0.4449, 0.1744, 0.7187]], "relaxed_in": "r²SCAN+U (U = 1.7 eV on Mn)", "starting_structure": "a measured one from the Crystallography Open Database"}, "values": {"gap_slope_with_pressure_meV_per_GPa": -50.7, "gap_slope_with_log_volume_eV": 2.17, "least_direct_gap_slope_with_log_volume_eV": 2.11, "log_moment_slope_with_log_volume": 0.09, "hydrostatic_bulk_modulus_GPa": 42.7}, "ground_state": {"method": "r²SCAN+U", "program": "dft", "energy_above_hull_meV_per_atom": 0, "band_gap_eV": 1.14, "magnetic_order": "antiferromagnetic"}, "notes_on_the_results": {"notes": ["With 2% less and more volume (steps of 0.02 in ln V), and the shape and atoms relaxed, in the same magnetic order, the pressure changes by +0.89 and −0.82 GPa, which is a bulk modulus of 42.7 GPa. Each 1% of volume changes a by 0.14%, b by 0.10% and c by 0.76%, and the angles too.", "The r²SCAN+U gap changes by −41 meV when squeezed and by +45 meV when stretched, so dE/d ln V is 2.17 eV and dE/dP is −50.7 meV per GPa.", "The least direct gap changes by −40 meV when squeezed and by +44 meV when stretched, so its dE/d ln V is 2.11 eV and its dE/dP is −49.5 meV per GPa.", "The integral of the spin density's size, which is 0.47 μB per atom, changes by −0.17% when squeezed and by +0.18% when stretched, so d ln m/d ln V is 0.09."]}, "run_times": {"this_property": ["r²SCAN+U relaxation in a fixed cell, 7 runs (116 atoms, 24 k-points, spin-polarised): from 5.4 min (4 steps) to 14 min (6 steps) on 16 vCPUs, summing to 59 min.", "r²SCAN+U single point with band energies, 3 runs (116 atoms, 24 k-points, bands at 24 k-points, spin-polarised): 2.5 to 3.6 min each on 16 vCPUs, summing to 8.8 min.", "Together these used 18 vCPU-hours."]}}